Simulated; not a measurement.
{"formula": "KFeAlF6", "space_group": "C2/c", "property": "refractive index and optical absorption", "method": {"name": "r²SCAN+U by independent particles, moved to HSE06's gap, without excitons, local fields, phonons or spin–orbit coupling", "program": "dft", "known_error": "We have no test on magnets, and in our tests on 54 other crystals with direct gaps over 1.2 eV, it missed the refractive index measured below the gap by 3% on average."}, "notes": ["In a magnet one shift for all transitions is crude, and those within an ion's own shell, which colour many such crystals, are missing.", "The onsets share the error of HSE06's gap. In our tests on 44 magnetic insulators of 3d metals, HSE06 missed the measured gap, mostly an edge of absorption, by 0.7 eV on average, and was usually too wide.", "Coordinates of k are in the reciprocal axes of the conventional cell.", "The remaining notes are on the crystal's structure and ground state.", "The crystal's structure is within 0.1 Å of space group P-31c.", "In our tests on five chlorides and bromides, the gap in r²SCAN with a U was up to 1.5 eV too narrow. We have tested no fluoride, whose gap may be several eV too narrow.", "r²SCAN+U can choose the wrong magnetic order, or give one to a crystal that really has none.", "With a U, an order of the d orbitals can distort a crystal far more than it really does."], "caution": "The crystal's structure or ground state is in some doubt; see the notes after the results.", "structure": {"cell": {"a": 5.246, "b": 9.124, "c": 11.172, "beta": 90.02}, "sites": [["K", "4a", 0, 0, 0], ["Fe", "4e", 0, 0.3337, 0.25], ["Al", "4e", 0, 0.6668, 0.25], ["F", "8f", 0.1223, 0.4821, 0.6583], ["F", "8f", 0.1563, 0.1989, 0.6568], ["F", "8f", 0.212, 0.1774, 0.1598]], "relaxed_in": "r²SCAN+U (U = 2.5 eV on Fe)", "starting_structure": "a calculated one from the Alexandria database"}, "values": {"refractive_index_at_long_wavelengths": 1.38, "electronic_permittivity": 1.91, "refractive_index_at_589_nm": 1.39, "birefringence_at_long_wavelengths": 0.003, "birefringence_at_589_nm": 0.003, "abbe_number": 94, "onset_of_direct_absorption_at_1_per_μm_eV": 7.84, "onset_above_band_gap_eV": 3.53, "onset_of_direct_absorption_at_10_per_μm_eV": 8.26, "direct_absorption_at_589_nm_per_μm": 0, "efficiency_of_an_ideal_solar_cell_0.5_μm_thick_by_direct_absorption_percent": 0.0}, "ground_state": {"method": "r²SCAN+U", "program": "dft", "energy_above_hull_meV_per_atom": 16, "magnetic_order": "ferromagnetic", "kind_of_order_is_decided_in_this_method": false}, "notes_on_the_results": {"notes": ["Every transition is moved up by 0.81 eV, which makes the least direct gap 4.32 eV, as in HSE06. That is also its band gap.", "The transition across r²SCAN+U's least direct gap, at a point near k = (0.57, 0, 0.33), is forbidden or nearly so: its Kane energy 2|p|²/m is under 0.01 eV. No transition at that point up to 3.0 eV higher has a mean Kane energy of 1 eV.", "Direct absorption that is under 1 per μm, but can still matter in a thick piece, begins at the least direct gap of 4.32 eV.", "Some polarisation reaches 1 per μm at 7.64 eV, and at 8.12 eV all of them do, a spread of 0.48 eV. The first polarisation lies at 16° from c and the last along b, 90° apart.", "Up to 11 eV, the mean ε₂, smoothed by 0.1 eV, has a peak of 1.0 at 10.6 eV.", "The remaining notes are on the crystal's structure and ground state.", "The crystal's relaxation began in space group P-31c with 18 atoms in the primitive cell, and didn't keep that symmetry.", "The magnetic order is undecided, since the lowest states are too close to rank with confidence."]}, "run_times": {"this_property": ["HSE06 single point with band energies (18 atoms, 24 k-points, bands at 6 k-points, spin-polarised): 1.8 min on 16 vCPUs (Intel Xeon).", "r²SCAN+U single point with independent-particle optics (18 atoms, 147 k-points, 141 bands, k·p interpolation between the k-points, spin-polarised): 64 s on 16 vCPUs (Intel Xeon).", "r²SCAN+U single point with independent-particle optics (18 atoms, 147 k-points, 1 k-point for the optics, 43 empty bands, spin-polarised): 65 s on 16 vCPUs (Intel Xeon).", "Together these used 63 vCPU-minutes."]}}